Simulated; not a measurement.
{"formula": "Hf3ZrS8", "space_group": "R-3m", "property": "point defect", "of": {"defect": "Al on Zr's site"}, "method": {"name": "DD-RSH-CAM supercell at one k-point, with the atoms held where r²SCAN+rVV10 left them after a search in PBEsol, and corrected for its size", "program": "VASP 6.6.1, with our DFT code for the band gap and the permittivities, and pydefect 0.10.1 for the correction", "known_error": "Four deep acceptors' levels were 0.4 to 1.2 eV deeper than measured."}, "notes": ["Charges from +1 to −1 were calculated, in a supercell of 48 atoms whose images lie 10.3 Å apart. There, at one mean-value k-point, away from Γ, VASP relaxed nine defect structures with PBEsol, and then, with r²SCAN+rVV10, the best at each charge that the defect held. A relaxation stops, often at its first step in the second functional, once it is predicted to gain under 4 meV more in the first or 8 meV in the second, and that gain is counted. One that runs out of steps may have up to 50 meV left. The size correction (after Kumagai and Oba) uses a static permittivity of 5 to 38 by axis.", "VASP then ran DD-RSH-CAM on three of the defect's structures and on the perfect cell, with the atoms held. Those are the states that were stable in r²SCAN or might become so, and the hybrid hasn't tested any other charge. The valence-band top is the perfect cell's highest level, moved by r²SCAN's step from its k-point to the true top, and the gap of 1.9 eV is DD-RSH-CAM's by our DFT code. These values leave out spin–orbit coupling, which hardly changes the ground state's gap. DD-RSH-CAM's share of exact exchange falls from 100% at short range to 14% at long range, which is the inverse of the crystal's electronic permittivity, and is half way between at 0.4 Å. Where a band edge is made of d levels whose shell isn't full, DD-RSH-CAM's gap can be far too wide: by 1 to 3 eV in the monoxides from MnO to NiO (Liu et al., 2020, J. Phys.: Condens. Matter 32, 015502). In our tests it is 0.7 eV too wide in TiO₂, whose shell is empty, and in LiCoO₂, whose cobalt has no moment, it is 6.5 eV where HSE06 gives 4.2.", "This Al has no valence electron left to give once the defect's charge is −1, so at +1 the further holes are on the host's atoms. Only the nearest neighbours are listed, so longer bonds may be left out.", "The remaining notes are on the crystal's structure and ground state.", "The gap in r²SCAN+rVV10 is typically 20 to 30% too narrow, by our tests."], "structure": {"cell": {"a": 7.289, "c": 18.011}, "sites": [["Hf", "9d", 0.5, 0, 0.5], ["Zr", "3b", 0, 0, 0.5], ["S", "6c", 0, 0, 0.2463], ["S", "18h", 0.1653, 0.8347, 0.0868]], "relaxed_in": "r²SCAN+rVV10", "starting_structure": "a calculated one from the Alexandria database"}, "values": {"host_band_gap_eV": 1.95, "stable_charges": [1, -1], "transition_levels": [{"charges": "+1/-1", "above_valence_band_eV": 0.49, "below_conduction_band_eV": 1.45}]}, "ground_state": {"method": "r²SCAN+rVV10", "program": "our DFT code", "energy_above_hull_meV_per_atom": 8, "magnetic_order": "none"}, "notes_on_the_results": {"notes": ["As the Fermi level rises through the gap, the defect's charge goes from +1 to −1. (+1/−1) lies 0.49 eV above the valence-band top and 1.45 eV below the conduction-band bottom. It takes more than one electron at once (negative U), and there the charge 0 lies 0.23 eV higher.", "Counting from the valence-band top, the study from r²SCAN+rVV10's energies, in HSE06's gap of 1.7 eV, has (+1/0) at 0.16 eV; (0/−1) at 0.19 eV. That puts (+1/0) 1.54 eV and (0/−1) 1.51 eV below HSE06's conduction-band bottom. That study's energy at a charge of 0 isn't plain r²SCAN's, whose self-interaction tends to spread a carrier. The trapped hole's energy is taken from its orbital, as calculated in the same structure without that carrier.", "At a charge of −1, it has 6 S at 2.45 to 2.48 Å, where Zr had 6 S at 2.56 Å. At a charge of +1, it has 6 S at 2.28 to 2.49 Å, where Zr had 6 S at 2.56 Å, and lies 0.5 Å off the site, and 2 S atoms have moved 0.7 Å towards the defect's site, and two S have formed a bond of 2.21 Å."]}, "run_times": {"this_property": ["Our DFT code, r²SCAN DFPT permittivity and Born charges with their ground state (12 atoms, 108 k-points, 6×6×6 k-mesh for the density and further k-points of its own for the field's response): 35 s on 16 vCPUs (AMD EPYC).", "Our DFT code, RPA@r²SCAN dielectric matrix at one q-point with its ground state (12 atoms, 4 k-points, 1,152 empty bands, 150 eV screening cutoff): 15 s on 16 vCPUs (AMD EPYC).", "Our DFT code, DD-RSH-CAM single point (12 atoms, 4×4×4 k-mesh): 58 s on 16 vCPUs (AMD EPYC).", "Our DFT code, DD-RSH-CAM's screened stand-in single point with band energies (12 atoms, 4×4×4 k-mesh, bands at 1 k-point): 2.1 min on 16 vCPUs (Intel Xeon).", "Our DFT code, r²SCAN single point, 2 runs (12 atoms): 9 s (50 k-points) and 12 s (5×5×5 k-mesh) on 4 vCPUs (AMD EPYC).", "Our DFT code, r²SCAN single point with band energies, 2 runs (12 atoms, 50 k-points): 11 s (bands at 11 k-points) and 16 s (bands at 33 k-points) on 4 vCPUs (AMD EPYC).", "Our DFT code, HSE06 single point with band energies (12 atoms, 4×4×4 k-mesh, bands at 1 k-point): 67 s on 16 vCPUs (AMD EPYC).", "Our DFT code, r²SCAN single point with band energies (12 atoms, 4×4×4 k-mesh, bands at 4 k-points): 7 s on 4 vCPUs (AMD EPYC).", "Our DFT code, r²SCAN DFPT Γ-point phonons, permittivity and Born charges with their ground state (12 atoms, 108 k-points, 6×6×6 k-mesh for the density and further k-points of its own for the field's response): 78 s on 16 vCPUs (AMD EPYC).", "pydefect, finite-size charge corrections, 15 runs: 2 to 4 s each on 4 vCPUs (AMD EPYC), summing to 41 s.", "Its runs, timed or not, include those on the perfect crystal, and the semilocal search for the defect's structures."]}}